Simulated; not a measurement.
{"formula": "La2PdO2", "space_group": "I4/mmm", "property": "elastic stiffness", "method": {"name": "r²SCAN, from the stresses under strains of about 1% with the atoms relaxed, at 0 K", "program": "dft", "known_error": "In our tests of r²SCAN on semiconductors and insulators without moments, the bulk modulus was typically 6% from the measured one (167 crystals), and the shear modulus 4%, mostly too high (57)."}, "notes": ["The constants are the independent ones, in Voigt's notation, with x along a and y in the plane of a and b.", "The first three moduli are a polycrystal's, as Hill's means of Reuss's and Voigt's bounds, and they give the sound speeds and the Debye temperature. The hydrostatic bulk modulus is a single crystal's, in the limit of zero pressure. The minimum conductivity is Cahill's estimate of what vibrations alone would carry in the same solid fully disordered, at high temperature, and isn't the crystal's.", "An elastically stable crystal can still have unstable vibrations."], "caution": "Some of these results are doubtful; see the notes after them.", "values": {"bulk_modulus_GPa": 64.8, "shear_modulus_GPa": 22.0, "young_modulus_GPa": 59.2, "poisson_ratio": 0.35, "elastically_stable": true, "elastic_constants_GPa": {"C11": 135, "C12": 40.3, "C13": 33.6, "C33": 104, "C44": 6.6, "C66": 49.6}, "density_g_per_cm3": 6.69, "hydrostatic_bulk_modulus_GPa": 64.1, "bulk_modulus_bounds_GPa": [64.1, 65.4], "shear_modulus_bounds_GPa": [13.7, 30.3], "universal_anisotropy_index": 6.1, "bulk_over_shear_modulus": 2.95, "young_moduli_along_x_y_z_GPa": [117, 117, 91.3], "linear_compressibilities_along_x_y_z_per_TPa": [4.42, 4.42, 6.75], "longitudinal_sound_speed_km_per_s": 3.75, "transverse_sound_speed_km_per_s": 1.81, "mean_sound_speed_km_per_s": 2.04, "debye_temperature_K": 221, "minimum_lattice_thermal_conductivity_W_per_m_K": 0.54}, "structure": {"cell": {"a": 4, "c": 12.913}, "sites": [["La", "4e", 0, 0, 0.3471], ["Pd", "2a", 0, 0, 0], ["O", "4d", 0, 0.5, 0.25]], "relaxed_in": "r²SCAN", "starting_structure": "a calculated one from the Alexandria database"}, "ground_state": {"method": "r²SCAN", "program": "dft", "energy_above_hull_meV_per_atom": 89, "magnetic_order": "none"}, "notes_on_the_results": {"notes": ["The crystal is so anisotropic that its polycrystal's shear modulus, and what follows from that, is only a rough guide.", "The remaining notes are on the crystal's structure and ground state.", "In our tests on compounds of Rh, Ir, Pd, Pt or Au with oxygen or a halogen, so narrow a gap in r²SCAN was typically 45 to 65% narrower than HSE06's, which may itself be too wide."]}, "run_times": {"this_property": ["r²SCAN relaxation in a fixed cell for the elastic constants, 2 runs (5 atoms, 512 k-points): 10 s (4 steps) and 10 s (3 steps) on 16 vCPUs (AMD EPYC).", "r²SCAN relaxation in a fixed cell for the elastic constants, 3 runs (5 atoms, 512 k-points): from 10 s (1 step) to 21 s (3 steps) on 4 vCPUs, summing to 49 s.", "Together these used 8.6 vCPU-minutes."]}}